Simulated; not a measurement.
{"material": "amorphous SiO₂/largely crystalline HfO₂ with an oxide layer of 75% Sr and 25% La", "family": "dipole layers between amorphous silica and largely crystalline hafnia", "design": {"dopant": "La", "codopant": "Sr", "share": 75}, "added_cations_1e14_per_cm2": {"La": 1.81, "Sr": 5.44}, "method": "Learned potentials made this structure. NEP89 quenched the two films, and PET-MAD relaxed them, and then, with every mass set to 25 u, melted the middle of the stack at 5000 K, held it at 3200 K for 4.5 ps, cooled it to 1400 K in 9 ps and then to 100 K, and relaxed it. r²SCAN at 500 eV (PAW, Γ point, dipole correction) then relaxed it for up to 12 steps, towards 0.12 eV/Å. Atoms tagged 0 stayed where the potentials put them, and those tagged 2 moved as one body. The undoped stacks' and crystalline oxides' values were calculated beforehand in the DFT code, with the same PAW files. A threshold shift is the vacuum step of a blank, which is the same stack with a layer of HfO₂, less this stack's.", "check_against_measurements": "This method missed its check: for six elements, differences between mean shifts were 0.32 V off, where 0.25 was allowed and predicting no change gives 0.44. That supports a large change's direction, and not its size. The other quantities are unchecked. Measured with Sr alone, in other stacks: the most negative of five caps of unknown dose (Kirsch et al., Applied Physics Letters, 2008), whose shifts were 0.25 to 0.6 V in size (Sivasubramani et al., VLSI Symposium 2007).", "limits": "There is no silicon channel, gate metal or fixed charge, and the layer was put at the interface by hand. The potentials have no explicit long-range electrostatics. PET-MAD's energies favour large dipoles more than r²SCAN's do, so it probably exaggerates differences between layers. The slab's free faces can set its gap. The melt's height is fixed by an assumed volume for each oxide, which the added thickness mostly repeats.", "note": "This is one small glass. Its step scatters from glass to glass by 0.6 to 1.2 V, depending on the layer, so only the mean of many is a prediction. A state's shares are as the DFT code divides it among the atoms, and another division would give other shares.", "zero_of_the_shifts": "The blank only adds HfO₂ to HfO₂, which should shift nothing, yet its vacuum step lies 0.26 ± 0.05 V from that of the stack with no layer, for an unknown cause. So the zero of these shifts is unsure by about that much, and those from the blank were mostly more negative than the measured ones.", "threshold_shift_of_all_cells_V": {"mean": -1.017, "standard_error": 0.077, "cells": 128, "mean_from_the_stack_with_no_layer": -0.752}, "r2SCAN": {"vacuum_step_hafnia_less_silica_eV": -1.603, "slab_gap_eV": 3.634, "highest_filled_state_shares": {"Si": 0.02, "O": 0.96, "Hf": 0.0, "Sr": 0.02, "La": 0.0}, "lowest_empty_state_shares": {"Si": 0.0, "O": 0.39, "Hf": 0.47, "Sr": 0.01, "La": 0.12}, "threshold_shift_V": -0.489, "largest_force_left_eV_per_angstrom": 1.384, "dopants": {"La": {"effective_coordination_number": 4.45, "oxygen_bond_angstrom": 2.387, "share_of_its_oxygens_on_Si": 0.73, "share_of_its_oxygens_on_Hf": 0.18}, "Sr": {"effective_coordination_number": 6.51, "oxygen_bond_angstrom": 2.581, "share_of_its_oxygens_on_Si": 0.75, "share_of_its_oxygens_on_Hf": 0.25}}, "Si_O_Si_bridges": 40, "oxygens_on_one_Si": 16, "O_O_bonds": 0}, "structure_from_the_learned_potentials": {"cell_angstrom": [10.5, 10.5, 29.0], "elements": "Si O Si Si Si O O O O Si O O Si O O O O O Si O O Si O O Si Si O Si O Si O O O O Si O O Si O Si O O O Si Si O Si Si Si O Si O O O Si O O O O O O O O Si O O O O O Si O O O Hf Hf Hf Hf Hf Hf O Hf O Hf O O O O O Hf Hf O O O O Hf O O O Hf O O O O O Hf O O O O Hf Hf Hf Hf O O O O O O O O Hf O Hf O O O Hf O O O O Hf O O O O Hf O Hf O O Hf O O O O Sr Sr O Sr Sr La Sr O O La O O Sr O", "tags": "11110110001110111110001100100110001001000111100100111100011001000011011112122121111121212221122221111212121121221211221111211221112211222222122211111111111111111", "positions_angstrom": [[7.017, 10.23, 13.555], [5.327, 10.094, 13.255], [8.954, 8.653, 11.866], [2.663, 7.872, 9.209], [8.864, 7.868, 6.241], [5.402, 2.686, 11.366], [1.988, 7.662, 10.655], [5.533, 2.681, 6.579], [7.373, 4.471, 5.939], [2.384, 2.802, 8.794], [4.418, 7.581, 13.427], [9.242, 4.117, 10.121], [1.125, 3.469, 15.264], [10.433, 10.126, 8.47], [5.206, 0.235, 10.454], [9.122, 1.467, 9.674], [7.329, 9.119, 14.68], [3.385, 1.895, 9.657], [7.533, 7.722, 9.181], [9.747, 3.645, 5.29], [7.304, 3.575, 8.383], [9.928, 2.061, 5.67], [3.535, 6.545, 18.376], [7.053, 1.261, 14.105], [4.35, 5.27, 8.699], [6.373, 3.944, 7.089], [3.523, 9.236, 9.145], [0.784, 9.171, 7.458], [3.167, 4.187, 8.58], [1.48, 8.252, 12.079], [1.222, 7.059, 13.093], [6.188, 0.344, 5.56], [8.029, 0.079, 7.405], [1.421, 7.861, 8.143], [10.044, 2.666, 10.344], [2.064, 2.247, 7.331], [4.922, 0.519, 7.913], [2.255, 9.201, 16.002], [10.311, 8.581, 6.32], [8.949, 4.845, 6.072], [3.718, 6.763, 8.778], [8.791, 7.382, 12.829], [8.494, 8.33, 10.323], [8.383, 4.714, 8.895], [5.019, 9.869, 9.101], [1.906, 10.106, 6.774], [2.13, 1.106, 6.198], [5.545, 4.352, 11.596], [5.07, 1.144, 6.412], [5.334, 5.141, 7.43], [4.019, 9.101, 13.509], [1.949, 7.58, 16.256], [3.386, 1.338, 12.217], [7.586, 6.071, 9.358], [7.746, 10.481, 5.8], [3.649, 1.097, 5.614], [9.071, 6.394, 5.566], [5.028, 5.002, 10.165], [4.602, 4.53, 12.95], [9.815, 1.931, 7.299], [0.899, 1.515, 5.199], [5.431, 2.2, 16.298], [9.45, 4.824, 7.628], [9.256, 0.728, 8.238], [8.181, 7.773, 7.726], [7.981, 8.925, 5.36], [0.068, 9.135, 11.893], [6.989, 4.851, 12.019], [8.751, 1.072, 5.082], [4.315, 1.528, 10.923], [6.144, 8.634, 9.096], [0.971, 2.878, 9.58], [1.858, 9.007, 19.918], [7.039, 9.139, 23.488], [5.511, 7.356, 18.243], [8.789, 6.554, 22.389], [5.286, 1.303, 22.387], [3.527, 5.177, 19.841], [5.286, 6.552, 22.39], [7.216, 8.719, 18.188], [7.03, 4.85, 19.763], [3.6, 9.594, 15.068], [8.815, 2.29, 18.831], [5.374, 6.257, 20.259], [1.785, 10.434, 23.858], [5.087, 3.908, 19.355], [0.042, 5.146, 21.91], [1.719, 6.309, 20.226], [0.038, 9.141, 23.489], [1.786, 6.553, 22.394], [0.034, 10.395, 21.905], [1.717, 1.05, 20.215], [1.961, 3.211, 16.671], [3.535, 10.39, 21.903], [0.038, 3.889, 23.491], [7.038, 2.416, 22.099], [1.785, 2.739, 23.914], [7.219, 6.178, 18.288], [8.825, 7.576, 18.747], [2.681, 9.512, 17.592], [8.824, 6.248, 20.28], [8.789, 7.99, 23.916], [10.44, 1.028, 18.313], [5.286, 10.431, 23.86], [6.978, 10.093, 19.774], [0.038, 7.672, 22.099], [8.751, 3.748, 20.225], [7.131, 0.911, 18.23], [8.785, 10.432, 23.864], [3.441, 10.368, 19.66], [8.788, 1.304, 22.389], [3.538, 9.139, 23.487], [0.066, 10.115, 19.788], [1.787, 7.993, 23.918], [5.349, 1.01, 20.194], [0.73, 5.01, 14.987], [7.039, 10.389, 21.903], [3.536, 7.665, 22.102], [5.053, 9.118, 19.308], [5.377, 7.517, 16.384], [2.619, 9.325, 12.631], [5.48, 2.235, 18.244], [0.037, 2.423, 22.096], [1.583, 2.321, 18.351], [10.407, 8.766, 18.204], [7.038, 7.666, 22.1], [8.784, 5.181, 23.861], [1.697, 7.621, 18.37], [8.744, 0.964, 20.31], [8.778, 8.99, 20.169], [5.287, 2.739, 23.913], [3.534, 5.138, 21.907], [0.053, 4.934, 19.763], [10.322, 3.528, 18.293], [7.035, 5.14, 21.905], [3.536, 2.416, 22.1], [5.285, 5.18, 23.863], [3.536, 3.888, 23.491], [8.789, 2.74, 23.916], [1.784, 1.305, 22.385], [1.972, 3.849, 19.627], [5.288, 7.99, 23.914], [7.038, 3.887, 23.489], [1.787, 5.182, 23.87], [10.498, 6.303, 18.255], [10.316, 2.501, 15.137], [0.991, 9.784, 15.24], [10.274, 7.373, 14.988], [5.873, 9.934, 16.301], [7.277, 3.444, 18.13], [9.339, 4.904, 12.582], [6.594, 6.696, 14.012], [4.52, 2.346, 13.929], [0.971, 0.974, 13.284], [3.537, 1.473, 18.369], [8.021, 9.934, 12.299], [8.063, 2.984, 15.507], [2.289, 2.996, 14.196], [8.086, 4.897, 14.753], [2.936, 5.841, 14.257], [10.198, 2.552, 11.91]]}, "structure_after_r2SCAN": {"cell_angstrom": [10.5, 10.5, 29.0], "elements": "Si O Si Si Si O O O O Si O O Si O O O O O Si O O Si O O Si Si O Si O Si O O O O Si O O Si O Si O O O Si Si O Si Si Si O Si O O O Si O O O O O O O O Si O O O O O Si O O O Hf Hf Hf Hf Hf Hf O Hf O Hf O O O O O Hf Hf O O O O Hf O O O Hf O O O O O Hf O O O O Hf Hf Hf Hf O O O O O O O O Hf O Hf O O O Hf O O O O Hf O O O O Hf O Hf O O Hf O O O O Sr Sr O Sr Sr La Sr O O La O O Sr O", "tags": "11110110001110111110001100100110001001000111100100111100011001000011011112122121111121212221122221111212121121221211221111211221112211222222122211111111111111111", "positions_angstrom": [[6.931, 10.143, 13.604], [5.164, 9.88, 13.374], [8.774, 8.728, 11.709], [2.635, 7.838, 9.206], [8.864, 7.868, 6.241], [5.434, 2.573, 11.246], [1.878, 7.553, 10.6], [5.533, 2.681, 6.579], [7.373, 4.471, 5.939], [2.384, 2.802, 8.794], [4.227, 7.4, 12.896], [9.258, 4.137, 10.105], [1.246, 3.164, 15.356], [10.433, 10.126, 8.47], [5.154, 0.122, 10.451], [9.159, 1.476, 9.684], [7.276, 8.896, 14.58], [3.349, 1.842, 9.644], [7.442, 7.726, 9.111], [9.747, 3.645, 5.29], [7.304, 3.575, 8.383], [9.928, 2.061, 5.67], [2.7, 5.728, 17.902], [6.979, 1.15, 14.206], [4.35, 5.27, 8.699], [6.373, 3.944, 7.089], [3.445, 9.23, 9.144], [0.784, 9.171, 7.458], [3.167, 4.187, 8.58], [1.251, 8.153, 11.967], [0.89, 6.937, 12.946], [6.188, 0.344, 5.56], [8.029, 0.079, 7.405], [1.421, 7.861, 8.143], [10.049, 2.688, 10.361], [2.064, 2.247, 7.331], [4.922, 0.519, 7.913], [1.816, 8.679, 15.675], [10.311, 8.581, 6.32], [8.949, 4.845, 6.072], [3.718, 6.763, 8.778], [8.53, 7.386, 12.529], [8.36, 8.523, 10.165], [8.377, 4.719, 8.887], [4.958, 9.826, 9.058], [1.906, 10.106, 6.774], [2.13, 1.106, 6.198], [5.61, 4.206, 11.515], [5.07, 1.144, 6.412], [5.334, 5.141, 7.43], [3.805, 8.87, 13.253], [1.33, 7.086, 15.827], [3.406, 1.254, 12.196], [7.596, 6.089, 9.376], [7.746, 10.481, 5.8], [3.649, 1.097, 5.614], [9.071, 6.394, 5.566], [5.07, 4.96, 10.142], [4.713, 4.431, 12.887], [9.815, 1.931, 7.299], [0.899, 1.515, 5.199], [4.431, 1.031, 15.978], [9.45, 4.824, 7.628], [9.256, 0.728, 8.238], [8.181, 7.773, 7.726], [7.981, 8.925, 5.36], [-0.101, 9.116, 11.773], [7.097, 4.629, 11.931], [8.751, 1.072, 5.082], [4.298, 1.45, 10.876], [6.023, 8.559, 8.987], [0.982, 2.928, 9.604], [1.011, 8.156, 19.39], [6.193, 8.242, 22.954], [4.669, 6.505, 17.771], [7.943, 5.658, 21.855], [4.44, 0.406, 21.852], [2.626, 4.223, 19.253], [4.441, 5.656, 21.856], [6.385, 7.834, 17.688], [6.175, 3.983, 19.23], [3.21, 8.894, 14.811], [7.956, 1.41, 18.254], [4.507, 5.358, 19.715], [0.94, 9.537, 23.323], [4.258, 3.038, 18.924], [-0.804, 4.249, 21.376], [0.876, 5.442, 19.685], [-0.808, 8.245, 22.955], [0.941, 5.656, 21.859], [-0.812, 9.499, 21.371], [0.85, 0.183, 19.693], [1.782, 3.203, 16.947], [2.689, 9.494, 21.368], [-0.808, 2.993, 22.957], [6.192, 1.519, 21.565], [0.939, 1.843, 23.38], [6.384, 5.312, 17.778], [8.017, 6.711, 18.214], [2.213, 8.828, 17.26], [7.99, 5.387, 19.741], [7.943, 7.094, 23.382], [9.639, 0.258, 17.808], [4.441, 9.535, 23.325], [6.168, 9.189, 19.294], [-0.808, 6.775, 21.564], [7.919, 2.864, 19.66], [6.321, 0.042, 17.794], [7.939, 9.535, 23.329], [2.625, 9.534, 19.152], [7.943, 0.407, 21.854], [2.692, 8.242, 22.953], [-0.763, 9.298, 19.235], [0.941, 7.096, 23.383], [4.528, 0.15, 19.672], [0.452, 4.494, 14.791], [6.193, 9.492, 21.369], [2.691, 6.769, 21.567], [4.291, 8.235, 18.943], [4.541, 6.612, 15.896], [2.403, 9.255, 12.45], [4.651, 1.354, 17.836], [-0.809, 1.527, 21.562], [0.795, 1.581, 17.895], [9.591, 7.96, 17.611], [6.192, 6.769, 21.566], [7.938, 4.285, 23.326], [0.904, 6.791, 17.878], [7.935, 0.105, 19.771], [7.978, 8.112, 19.618], [4.442, 1.843, 23.379], [2.688, 4.242, 21.373], [-0.813, 4.076, 19.25], [9.426, 2.784, 17.627], [6.189, 4.243, 21.371], [2.69, 1.52, 21.565], [4.439, 4.284, 23.329], [2.69, 2.991, 22.956], [7.943, 1.844, 23.382], [0.939, 0.408, 21.851], [0.953, 2.904, 19.408], [4.442, 7.094, 23.379], [6.192, 2.991, 22.954], [0.941, 4.286, 23.336], [9.71, 5.477, 17.742], [10.627, 1.912, 15.369], [0.669, 9.488, 14.972], [9.528, 7.614, 14.806], [5.373, 9.196, 15.948], [6.402, 2.596, 17.607], [9.592, 5.172, 12.367], [6.36, 6.434, 13.551], [4.676, 2.116, 13.903], [1.036, 0.87, 13.209], [2.652, 0.759, 18.033], [7.87, 9.968, 12.272], [8.638, 3.389, 15.292], [2.513, 2.863, 14.402], [8.295, 5.446, 14.808], [2.755, 5.692, 14.142], [10.241, 2.603, 11.942]]}, "run_times": ["melt and quench of 2 cells with the learned potential PET-MAD, 64 runs (161 atoms): 2,054 to 5,359 s each on 4 vCPUs (AMD EPYC, Intel Xeon).", "r²SCAN relaxation, 128 runs (161 atoms): 134 to 1,491 s each on 16 vCPUs (AMD EPYC, Intel Xeon).", "HSE06 single point, 4 runs (161 atoms): 350 to 534 s each on 16 vCPUs (AMD EPYC)."]}